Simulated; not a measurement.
{"formula": "WMo3Se4S4", "space_group": "P3m1", "property": "electronic permittivity and Born charges", "method": {"name": "HSE06 perturbation theory, with the ions held, on the structure from r²SCAN+rVV10", "program": "dft", "known_error": "In our tests of HSE06 on 19 crystals without moments, the electronic permittivity was typically 2% from the measured one, and at worst 35% too low."}, "notes": ["The indices and the reflectance, at normal incidence, hold well below the gap and above the vibrations, and the polarisability is by Clausius and Mossotti's relation. A single permittivity is a mean over directions, and the single index and the reflectance follow from the mean electronic permittivity. The principal indices are listed lowest first, and the birefringence is their spread.", "Tensors have x along a and y in the plane of a and b, and a Born tensor is that of the atom at its site's listed position, with a row for each direction of the field. An element's sites are numbered in the structure's order.", "The structure's stability wasn't tested in HSE06.", "The values leave out spin–orbit coupling."], "caution": "Some of these results are doubtful; see the notes after them.", "structure": {"cell": {"a": 3.235, "c": 25.587}, "sites": [["W", "1a", 0, 0, 0], ["Mo", "1a", 0, 0, 0.4911], ["Mo", "1b", "1/3", "2/3", 0.2416], ["Mo", "1b", "1/3", "2/3", 0.7497], ["Se", "1a", 0, 0, 0.6839], ["Se", "1a", 0, 0, 0.8154], ["Se", "1b", "1/3", "2/3", 0.4254], ["Se", "1b", "1/3", "2/3", 0.5569], ["S", "1a", 0, 0, 0.1815], ["S", "1a", 0, 0, 0.3017], ["S", "1b", "1/3", "2/3", 0.0602], ["S", "1b", "1/3", "2/3", 0.9397]], "relaxed_in": "r²SCAN+rVV10", "starting_structure": "a calculated one from the Alexandria database"}, "values": {"electronic_permittivity": 11.7, "refractive_index": 3.43, "principal_refractive_indices": [2.417, 3.831, 3.831], "birefringence": 1.414, "reflectance_below_the_gap": 0.3, "electronic_polarisability_Å3_per_formula_unit": 43.3, "electronic_permittivity_tensor": [[14.7, 0, 0], [0, 14.7, 0], [0, 0, 5.84]], "born_charges_e": [{"site": "W", "mean": -0.45, "tensor": [[-0.48, 0, 0], [0, -0.48, 0], [0, 0, -0.4]]}, {"site": "Mo1", "mean": -1.45, "tensor": [[-1.86, 0, 0], [0, -1.86, 0], [0, 0, -0.63]]}, {"site": "Mo2", "mean": -0.81, "tensor": [[-0.94, 0, 0], [0, -0.94, 0], [0, 0, -0.56]]}, {"site": "Mo3", "mean": -1.44, "tensor": [[-1.85, 0, 0], [0, -1.85, 0], [0, 0, -0.62]]}, {"site": "Se1", "mean": 0.72, "tensor": [[0.93, 0, 0], [0, 0.93, 0], [0, 0, 0.31]]}, {"site": "Se2", "mean": 0.72, "tensor": [[0.93, 0, 0], [0, 0.93, 0], [0, 0, 0.3]]}, {"site": "Se3", "mean": 0.71, "tensor": [[0.93, 0, 0], [0, 0.93, 0], [0, 0, 0.28]]}, {"site": "Se4", "mean": 0.72, "tensor": [[0.93, 0, 0], [0, 0.93, 0], [0, 0, 0.32]]}, {"site": "S1", "mean": 0.41, "tensor": [[0.47, 0, 0], [0, 0.47, 0], [0, 0, 0.28]]}, {"site": "S2", "mean": 0.42, "tensor": [[0.47, 0, 0], [0, 0.47, 0], [0, 0, 0.32]]}, {"site": "S3", "mean": 0.22, "tensor": [[0.24, 0, 0], [0, 0.24, 0], [0, 0, 0.18]]}, {"site": "S4", "mean": 0.23, "tensor": [[0.24, 0, 0], [0, 0.24, 0], [0, 0, 0.22]]}]}, "ground_state": {"method": "r²SCAN+rVV10", "program": "dft", "energy_above_hull_meV_per_atom": 14, "magnetic_order": "none"}, "notes_on_the_results": {"notes": ["Those differ slightly, which adds to the error of any difference between the runs, and can by itself fail a check.", "The field's k-mesh was a little too coarse. So HSE06's response is corrected by two thirds of the change that r²SCAN shows from that mesh to a converged one, since HSE06's electronic permittivity changed by about that share in our tests. Uncorrected, the mean electronic permittivity is 11.62.", "Where the gap without exact exchange is narrow or closed, as it is here, HSE06's electronic permittivity can be far off.", "The remaining notes are on the crystal's structure and ground state.", "At its size, the gap in r²SCAN+rVV10 is typically 20 to 40% too narrow, by our tests, and can be under half the real one."]}, "run_times": {"this_property": ["HSE06 single point (12 atoms, 49 k-points): 16 s on 16 vCPUs (AMD EPYC).", "HSE06 DFPT permittivity and Born charges with their ground state (12 atoms, 49 k-points): 6.3 min on 32 vCPUs (Intel Xeon).", "r²SCAN DFPT permittivity and Born charges with their ground state (12 atoms, 49 k-points): 38 s on 16 vCPUs (AMD EPYC).", "r²SCAN DFPT permittivity and Born charges with their ground state (12 atoms, 144 k-points, further k-points of its own for the field's response): 30 s on 16 vCPUs (AMD EPYC).", "Together these used 3.8 vCPU-hours."]}}